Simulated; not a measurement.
{"formula": "CoCu", "space_group": "R-3m", "property": "relaxed structure and formation energy", "method": {"name": "r²SCAN", "program": "dft", "known_error": "On magnetic metals in our tests, it missed measured formation enthalpies by 0.08 eV per atom and volumes by 2% on average. Its competing phases and elements may have used any of our builds. Put on one zero, their energies agreed within 0.13 meV per atom in nine of ten, but about one magnetic run in fifty ended in another state."}, "notes": ["A learned potential took the relaxation's first steps, and DFT finished it. No distortion of lower symmetry was looked for, except any that an order of spins or orbitals brings, so the crystal may be unstable against one.", "The hull is built from a list of measured and predicted phases of these elements, in the same method. Most of those were relaxed by a learned potential and then loosely by DFT, which in a few left the potential's cell as it was.", "In our tests the cohesive energies of 22 transition metals missed by 0.4 eV per atom on average, and a compound carries its elements' errors in proportion.", "The states at the Fermi level are averaged over about 0.1 eV.", "A label such as Co1 counts that element's sites, in the structure's order.", "The formation energy is relative to ferromagnetic fcc Co (lower in r²SCAN than its usual form) and fcc Cu.", "r²SCAN puts the magnetic metals Cr, Fe and Co too low in energy beside many of their compounds, so one that has been made can seem unstable, most of all where that element is among its competing phases. In our tests, the formation energies of CoSb, Co₂P, Zr₂Co, HfCo₂, FeGe, FeSi and Cr₃Si lay about 0.1 to 0.2 eV per atom above measured ones, but those of Pt's alloys with Cr or Fe (CrPt₃, FePt, FePt₃ and Fe₃Pt) lay about as far below.", "r²SCAN can give a metal moments that are too large, or that the real one lacks, and can choose the wrong order."], "caution": "Some of these results are doubtful; see the notes after them.", "values": {"formation_energy_eV_per_atom": 0.04, "energy_above_hull_meV_per_atom": 40, "cohesive_energy_eV_per_atom": 4.27, "band_gap_eV": 0.0, "states_at_fermi_level_per_eV_per_atom": 0.53, "unenhanced_sommerfeld_coefficient_mJ_per_K2_per_mol_of_atoms": 1.25, "density_g_per_cm3": 9.16, "volume_Å3_per_atom": 11.1, "magnetic_order": "ferromagnetic", "kind_of_order_is_decided_in_this_method": false, "net_moment_μB_per_formula_unit": 1.81, "dimensions_of_bonding": 3, "is_polar": false, "nearest_neighbours_Å": {"Co–Co": 2.45, "Cu–Cu": 2.5}, "neighbours": {"Co1": "9 Co (3 at 2.45 and 6 at 2.50 Å) and 3 Cu at 2.54 Å [cuboctahedron]", "Co2": "12 Co (3 at 2.45, 3 at 2.49 and 6 at 2.50 Å) [cuboctahedron]", "Cu1": "12 Cu (6 at 2.50 and 6 at 2.53 Å) [cuboctahedron]", "Cu2": "9 Cu (6 at 2.50 and 3 at 2.53 Å) and 3 Co at 2.54 Å [cuboctahedron]"}, "lowest_mixture_of_other_formulas": [{"formula": "Co", "share_of_atoms": 0.5}, {"formula": "Cu", "share_of_atoms": 0.5}], "energy_above_that_mixture_meV_per_atom": 40}, "structure": {"cell": {"a": 2.497, "c": 49.344}, "sites": [["Co", "6c", 0, 0, 0.0608], ["Co", "6c", 0, 0, 0.3127], ["Cu", "6c", 0, 0, 0.1878], ["Cu", "6c", 0, 0, 0.4367]], "relaxed_in": "r²SCAN", "before_relaxation": {"source": "a calculated one from the Open Quantum Materials Database", "space_group": "R-3m", "cell": {"a": 2.5, "c": 49.476}, "sites": [["Co", "6c", 0, 0, 0.0604], ["Co", "6c", 0, 0, 0.3125], ["Cu", "6c", 0, 0, 0.1879], ["Cu", "6c", 0, 0, 0.4364]]}}, "notes_on_the_results": {"notes": ["Another state ties with parallel spins, which are shown by convention.", "Another structure of this formula, one from OQMD in space group P3m1, lies 2 meV per atom above the crystal, which counts as a tie, and has nearly the same volume.", "The magnetic order is undecided, since the lowest states are too close to rank with confidence."]}, "run_times": {"relaxation_and_ground_state": ["The learned potential PET-OMat, first guess at the structure, which DFT may not use (8 atoms): 8 s on 4 vCPUs (AMD EPYC).", "r²SCAN single point, 15 runs: from 9 s (8 atoms, 392 k-points, light settings) to 60 s (16 atoms, 196 k-points, spin-polarised, light settings) on 4 vCPUs (Intel Xeon), summing to 8.2 min.", "r²SCAN single point, 13 runs (spin-polarised): from 13 s (8 atoms, 1,250 k-points) to 80 s (16 atoms, 196 k-points, light settings) on 16 vCPUs, summing to 7.9 min.", "r²SCAN relaxation, 8 runs (spin-polarised): from 9 s (8 atoms, 512 k-points, 6 steps) to 2.8 min (32 atoms, 264 k-points, 6 steps) on 16 vCPUs, summing to 5.8 min.", "r²SCAN single point with band energies (8 atoms, 1,250 k-points, bands at 266 k-points, spin-polarised): 14 s on 16 vCPUs (AMD EPYC).", "Together these used 4.3 vCPU-hours."]}}